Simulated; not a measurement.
{"formula": "Si2CN4", "space_group": "Aea2", "property": "a dopant's or impurity's charge states, levels and formation energy", "of": {"defect": "interstitial O"}, "series": ["Guests between the atoms in Si2CN4 (Aea2)", "O between the atoms in different crystals"], "results": {"r²SCAN": {"method": {"name": "r²SCAN supercell at one k-point, searched from several starting structures in PBEsol, with more supplied afterwards, corrected for its size, and set against HSE06's band edges, with the energies of the states that are stable or nearly so from a larger supercell of 168 atoms", "program": "VASP 6.6.1 for the supercells and the alignment of the band edges, and our DFT code for the host's permittivities, gap in HSE06 and competing phases, with our own scripts for the search, the relaxations and the size correction", "known_error": "As it's run here, against 10 measured levels of interstitials (all in Si or Ge), this method was 0.08 eV off on average, or 7% of the gap (18% at worst), where guessing mid-gap is 27% off. Any that it didn't find in the gap (2) count as at its edge. That passed our mark. The tests of the method as it's run here weren't blind: the calculation, and our rules for which values count, were refined after results on those cases had been seen, though nothing was fitted to them. Formation energies were checked only for 8 interstitial 3d metals in Si, and were 0.43 eV (16%) from measured ones on average, and mostly too low.", "formation_energies": "They are VASP's, all raised by 0.05 eV, which is our DFT code's difference from it on single points at a charge of −2, each with its own elements. That is because VASP's PAW files here are lighter."}, "values": {"host_band_gap_in_HSE06_eV": 5.77, "stable_charges": [2, 0, -2], "further_charges_may_be_stable": true, "transition_levels": [{"charges": "+2/0", "above_valence_band_eV": 0.5, "below_conduction_band_eV": 5.27}, {"charges": "0/-2", "above_valence_band_eV": 2.83, "below_conduction_band_eV": 2.94}], "formation_energy_with_fermi_level_at_valence_band_top_eV": {"+2": 2.65, "+1": 3.16, "0": 3.65, "-1": 6.51, "-2": 9.32}, "formation_energy_with_fermi_level_in_mid_gap_eV": 3.54, "growth_for_these_energies": {"chemical_potentials_from_elements_at_0_K_eV": {"O": -3.17}, "in_equilibrium_with": ["the phases into which the crystal would decompose, in its place", "solid Si₃N₄ from the Materials Project", "solid Si₂ON₂ from the Materials Project"]}}, "bader_charges": {"method": "Bader's partition of r²SCAN's density in our DFT code, on VASP's structures and spins, in units of e. They are usually much smaller than formal charges.", "by_the_cell's_charge": {"+2": {"guest": -1.71, "nearest_neighbours": [{"element": "Si", "count": 3, "mean_charge": 3.25, "in_the_perfect_crystal": 3.25}]}, "0": {"guest": -1.04, "nearest_neighbours": [{"element": "Si", "count": 1, "mean_charge": 3.26, "in_the_perfect_crystal": 3.25}, {"element": "N", "count": 1, "mean_charge": -1.44, "in_the_perfect_crystal": -2.41}]}, "−2": {"guest": -1.65, "nearest_neighbours": [{"element": "Si", "count": 2, "mean_charge": 3.24, "in_the_perfect_crystal": 3.25}]}}}, "second_code": {"method": "Our DFT code repeated the stable states in r²SCAN as single points on VASP's structures and spins, with its own PAW files and its own energies of the elements. It then searched each for a lower electronic state, with the spin free and the atoms held. The structures, the band edges, any change in a larger supercell and any hydrogen-like estimate are taken from the first calculation, so those aren't checked.", "levels_above_valence_band": {"(+2/0)": {"VASP_eV": 0.5, "dft_eV": 0.52, "difference_as_percent_of_the_gap": 0.4}, "(0/−2)": {"VASP_eV": 2.83, "dft_eV": 2.83, "difference_as_percent_of_the_gap": -0.2}}, "formation_energy_from_the_elements_in_mid_gap": {"VASP_eV": 0.32, "dft_eV": 0.37, "difference_as_percent": 17.0}, "search_by_charge": {"+2": "It found no state more than 0.05 eV lower.", "0": "It found no state more than 0.05 eV lower.", "−2": "It found no state more than 0.05 eV lower."}}, "g0w0": {"method": "Our DFT code ran G₀W₀ from r²SCAN, without spin–orbit coupling, on the host's own cell, with a k-mesh of 3×3×3, and on the defect's closed shells, with the supercell's 84 sites and one k-point. A closed shell's quasiparticle gives the level with the atoms held, and our own code corrects that for the cell's size, taking its charge as a point. VASP's energy of the relaxation that follows is added where an electron leaves, and subtracted where one arrives. A level that takes several electrons at once is the mean of its steps. These levels weren't converged in the cell's size or checked against measurements, and a d or f level can depend strongly on the functional from which G₀W₀ starts.", "host's_gap_eV": 7.07, "levels": {"(0/−2)": {"r²SCAN's_level_as_percent_of_HSE06's_gap": 49, "no_value_in_G₀W₀": "Some of the charge went to a band."}}}}, "HSE06": {"method": {"name": "HSE06 supercell at one k-point, with the atoms relaxed from where r²SCAN left them after a search in PBEsol, and from the structures that were supplied afterwards, and corrected for its size, with r²SCAN's changes of energy in a larger supercell of 168 atoms", "program": "Our DFT code, after the semilocal runs in VASP 6.6.1, with our own scripts for the search, the relaxations and the size correction", "known_error": "As it's run here, against 9 measured levels of interstitials (all in Si or Ge), this method was 0.13 eV off on average, or 12% of the gap (28% at worst), where guessing mid-gap is 26% off. Any that it didn't find in the gap (2) count as at its edge. That missed our pass mark, since it lacked over a fifth of the levels. It gave no value for 1 more. The tests of the method as it's run here weren't blind: the calculation, and our rules for which values count, were refined after results on those cases had been seen, though nothing was fitted to them."}, "values": {"host_band_gap_eV": 5.78, "stable_charges": [2, 0, -2], "further_charges_may_be_stable": true, "transition_levels": [{"charges": "+2/0", "above_valence_band_eV": 0.46, "below_conduction_band_eV": 5.32}, {"charges": "0/-2", "above_valence_band_eV": 2.87, "below_conduction_band_eV": 2.91}]}}, "DD-RSH-CAM": {"method": {"name": "DD-RSH-CAM supercell at one k-point, with the atoms relaxed from where r²SCAN left them after a search in PBEsol, and from the structures that were supplied afterwards, and corrected for its size, with r²SCAN's changes of energy in a larger supercell of 168 atoms", "program": "Our DFT code, after the semilocal runs in VASP 6.6.1, with our own scripts for the search, the relaxations and the size correction", "known_error": "As it's run here, against 9 measured levels of interstitials (all in Si or Ge), this method was 0.23 eV off on average, or 20% of the gap (54% at worst), and mostly too high, where guessing mid-gap is 26% off. Any that it didn't find in the gap (2) count as at its edge. That missed our pass mark, since it lacked over a fifth of the levels. It gave no value for 1 more. The tests of the method as it's run here weren't blind: the calculation, and our rules for which values count, were refined after results on those cases had been seen, though nothing was fitted to them."}, "values": {"host_band_gap_eV": 7.46, "stable_charges": [2, 0, -2], "further_charges_may_be_stable": true, "transition_levels": [{"charges": "+2/0", "above_valence_band_eV": 1.3, "below_conduction_band_eV": 6.16}, {"charges": "0/-2", "above_valence_band_eV": 3.93, "below_conduction_band_eV": 3.52}]}}}, "agreement": "The functionals r²SCAN, HSE06 and DD-RSH-CAM agree that this defect can turn positive (a donor level) or negative (an acceptor level), and that it is stable at a charge of +2, 0 and −2. A level counts here however deep it is, and needn't dope the crystal. Further charges may be stable in each. Of the levels that can be compared, (+2/0) differs most: r²SCAN, HSE06 and DD-RSH-CAM put it 9%, 8% and 17% of the way up their gaps, and differ by 9% of the gap. These results aren't independent: they share the structures that were supplied, the hybrids otherwise start from r²SCAN's structures and spins, or from each other's, and try no other charge, and r²SCAN takes HSE06's band edges.", "formation_energy_from_the_elements_in_mid_gap": {"about": "The guest comes from its element at 0 K, and any atom that it replaces returns to its own, so no compound limits their chemical potentials. The Fermi level is in the middle of HSE06's gap, and each method has its own lowest charge there. The elements have r²SCAN's structures and magnetic orders in each method, but for weak moments and moves worth under 0.05 eV, and any change that r²SCAN found in a larger supercell is added in each. Unless it's noted otherwise, the r²SCAN and rev-vdW-DF2 values are VASP's, shifted by our DFT code's difference from it on single points in r²SCAN. The HSE06 value comes from the same code and supercells as its levels, with no dispersion forces. The rev-vdW-DF2 value comes from single points in VASP on r²SCAN's structures and spins, at each charge within 0.5 eV of the lowest in r²SCAN. HSE06's and rev-vdW-DF2's formation energies haven't been checked against measurements.", "r²SCAN": {"program": "VASP, shifted towards our DFT code", "charge": -2, "energy_eV": 0.37}, "HSE06": {"program": "our DFT code", "charge": -2, "energy_eV": 0.57, "by_charge_with_fermi_level_at_valence_band_top_eV": {"+2": -0.31, "0": 0.61, "−2": 6.35}}, "rev-vdW-DF2": {"program": "VASP, shifted towards our DFT code", "charge": -2, "energy_eV": -0.03}, "agreement": {"on_the_sign": "too near zero to tell", "spread_eV": 0.6, "spread_as_percent_of_the_mean_size": 186}}, "explaining_quantities": {"about": "These are for the first supercell, and the charges that came out stable, except those whose energy is only an estimate. Each functional relaxes from the last one's structure, and stops once it's predicted to gain under 8 meV more (16 in r²SCAN, after its first step), so distances may be a few hundredths of an Å off its own minimum, or still the last one's. One k-point can split bonds that should be equal, by as much as 6% for a soft centre in a narrow gap, and so a splitting of that size doesn't show a real distortion. A guest's move off its site may be false too. Orbitals are Kohn–Sham ones at the supercell's one k-point, which misses the band edges, and count from that functional's own valence-band top with no correction for the cell's charge, so they aren't transition levels. The nearest atoms needn't all be bonded.", "host_band_edges_on_r²SCAN's_structure_with_the_mean_potentials_aligned": {"r²SCAN": {"valence_band_top_eV": 0.0, "conduction_band_bottom_eV": 4.94}, "HSE06": {"valence_band_top_eV": -0.61, "conduction_band_bottom_eV": 5.17}}, "host_static_permittivity_in_r²SCAN_principal_values": [5.0, 5.1, 8.9], "r²SCAN": {"moments_and_shares": "within VASP's atomic spheres", "by_charge": {"+2": {"nearest_atoms_Å": {"Si": [1.78, 1.79, 1.8], "N": [2.59]}, "largest_move_of_a_host_atom_Å": 2.66, "the_cell's_moment_μB": 0, "highest_filled_orbital": {"eV": -0.11, "percent_on_the_guest": 0}, "lowest_empty_orbital": {"eV": 0.89, "percent_on_the_guest": 2}}, "0": {"nearest_atoms_Å": {"N": [1.49], "Si": [1.65, 2.51, 2.55]}, "largest_move_of_a_host_atom_Å": 1.2, "the_cell's_moment_μB": 0, "highest_filled_orbital": {"eV": -0.01, "percent_on_the_guest": 1}, "lowest_empty_orbital": {"eV": 4.86, "percent_on_the_guest": 21}}, "-2": {"nearest_atoms_Å": {"Si": [1.68, 1.73], "N": [2.3, 2.46]}, "largest_move_of_a_host_atom_Å": 1.0, "the_cell's_moment_μB": 0, "highest_filled_orbital": {"eV": 0.75, "percent_on_the_guest": 46}, "lowest_empty_orbital": {"eV": 5.12, "percent_on_the_guest": 0}}}}, "HSE06": {"moments_and_shares": "Hirshfeld's and Voronoi's, in our DFT code", "by_charge": {"+2": {"nearest_atoms_Å": {"Si": [1.77, 1.8, 1.8], "N": [2.54]}, "largest_move_of_a_host_atom_Å": 2.59, "the_cell's_moment_μB": 0, "highest_filled_orbital": {"eV": -0.12, "percent_on_the_guest": 0}, "lowest_empty_orbital": {"eV": 2.13, "percent_on_the_guest": 2}}, "0": {"nearest_atoms_Å": {"N": [1.46], "Si": [1.64, 2.49, 2.54]}, "largest_move_of_a_host_atom_Å": 1.14, "the_cell's_moment_μB": 0, "highest_filled_orbital": {"eV": -0.04, "percent_on_the_guest": 0}, "lowest_empty_orbital": {"eV": 5.87, "percent_on_the_guest": 4}}, "-2": {"nearest_atoms_Å": {"Si": [1.68, 1.72], "N": [2.28, 2.44]}, "largest_move_of_a_host_atom_Å": 0.97, "the_cell's_moment_μB": 0, "highest_filled_orbital": {"eV": 0.63, "percent_on_the_guest": 33}, "lowest_empty_orbital": {"eV": 6.0, "percent_on_the_guest": 0}}}}, "DD-RSH-CAM": {"moments_and_shares": "Hirshfeld's and Voronoi's, in our DFT code", "by_charge": {"+2": {"nearest_atoms_Å": {"Si": [1.76, 1.78, 1.8], "N": [2.47]}, "largest_move_of_a_host_atom_Å": 2.47, "the_cell's_moment_μB": 0, "highest_filled_orbital": {"eV": -0.14, "percent_on_the_guest": 0}, "lowest_empty_orbital": {"eV": 4.06, "percent_on_the_guest": 3}}, "0": {"nearest_atoms_Å": {"N": [1.44], "Si": [1.62, 2.47, 2.51]}, "largest_move_of_a_host_atom_Å": 1.01, "the_cell's_moment_μB": 0, "highest_filled_orbital": {"eV": -0.05, "percent_on_the_guest": 0}, "lowest_empty_orbital": {"eV": 7.59, "percent_on_the_guest": 2}}, "-2": {"nearest_atoms_Å": {"Si": [1.66, 1.7], "N": [2.26, 2.42]}, "largest_move_of_a_host_atom_Å": 0.92, "the_cell's_moment_μB": 0, "highest_filled_orbital": {"eV": 0.52, "percent_on_the_guest": 26}, "lowest_empty_orbital": {"eV": 7.68, "percent_on_the_guest": 0}}}}}, "structure": {"host": {"relaxed_in": "r²SCAN", "relaxed_by": "our DFT code", "cell": {"a": 5.467, "b": 13.926, "c": 4.85}, "sites": [["Si", "8b", 0.097, 0.2023, 0], ["C", "4a", 0, 0, 0.0491], ["N", "8b", 0.0282, 0.0856, 0.0553], ["N", "8b", 0.1257, 0.228, 0.6543]], "starting_structure": "a calculated one from the Materials Project"}, "defect_in_r²SCAN": {"supercell_vectors_Å": [[10.935, 0.0, 0.0], [5.467, -6.963, -7.274], [5.467, 6.963, -7.274]], "the_16_nearest_atoms_from_the_guest_by_charge_Å": {"+2": [["Si", 0.81, -1.15, -1.09], ["Si", 0.29, 0.47, 1.7], ["Si", -1.55, 0.57, -0.73], ["N", 2.16, -1.43, -0.02], ["N", -1.29, 0.14, -2.37], ["N", -1.23, 0.14, 2.42], ["N", -2.69, -0.42, 0.04], ["N", -1.63, 2.18, -0.37], ["N", 0.72, 2.08, 1.65], ["N", -0.06, -2.56, -1.05], ["N", 1.35, -0.35, -2.46], ["N", 1.51, -0.46, 2.46], ["N", 3.06, -0.58, 0.22], ["Si", -2.52, -0.8, 1.72], ["Si", 0.16, 0.66, -3.19], ["N", 0.46, 2.26, -2.83]], "0": [["N", 0.16, 1.48, 0.13], ["Si", -1.44, -0.1, -0.8], ["Si", 1.66, 1.75, -0.69], ["Si", -0.01, 1.78, 1.83], ["N", -1.76, -1.76, -0.79], ["N", -2.69, 0.69, 0.07], ["N", -1.38, 0.52, -2.4], ["N", 2.84, 0.77, 0.09], ["N", -1.27, 0.86, 2.52], ["N", 1.39, 1.32, -2.33], ["C", -1.09, -2.76, -0.59], ["N", 1.49, 1.33, 2.55], ["Si", 2.69, 0.38, 1.76], ["Si", -2.77, 0.42, 1.77], ["N", 2.34, -1.24, 2.02], ["Si", -0.16, 1.6, -3.03]], "-2": [["Si", 0.32, 0.95, -1.35], ["Si", -1.15, 1.03, 0.77], ["N", -1.24, 1.75, -0.82], ["N", 1.28, -0.46, -2.05], ["N", -1.98, -0.36, 1.51], ["N", 0.15, 1.81, 1.76], ["C", 1.22, -1.61, -1.69], ["N", 1.56, 2.11, -0.73], ["C", -2.0, -1.56, 1.37], ["Si", 1.41, 2.57, 0.91], ["N", 1.14, -2.78, -1.31], ["N", 0.12, 1.58, -3.12], ["Si", 0.36, 1.32, 3.35], ["N", 0.82, -0.31, 3.54], ["N", -2.5, 2.16, 1.62], ["N", -2.07, -2.77, 1.32]]}}}, "notes": {"on all the methods": ["Charges from +2 to −2 were calculated, in a supercell of 84 atoms whose images lie 10.9 Å apart. There, at one mean-value k-point, away from Γ, VASP relaxed 97 defect structures with PBEsol, and then, with r²SCAN, the best at each charge that the defect held. A relaxation stops, often at its first step in the second functional, once it is predicted to gain under 4 meV more in the first or 8 meV in the second (16 after its first step), and that gain is counted. One that runs out of steps may have up to 50 meV left. The size correction (after Kumagai and Oba) uses a static permittivity of 5.0 to 8.9 by axis. Of the structures in PBEsol, 48 began from random places, at charges of +1, 0, −1 and −2, and three of these came to no usable end. Where PBEsol left other forms near the best there, the lowest few were relaxed in r²SCAN too. Last, seven in PBEsol began from the best structure of a nearby charge. That stage, with its finds carried to nearby charges, lowered the first supercell's own state by 0.28 eV at 0 and 0.23 eV at −1. After all that, two more structures were supplied, since other runs of ours suggested a lower state or a further stable charge. At +2 and +1 there were two that we had reached by relaxations, at this charge or others, from a starting structure with the guest in a host atom's place and that atom beside it. Each was relaxed in r²SCAN in the first supercell and, if it was sound there, in the larger one, which decides. That lowered r²SCAN's own state by 1.61 eV at +2 and 0.12 eV at +1. Each form that we had reached so was also tried in PBEsol at any nearby charge where it seemed promising, and only the best were supplied.", "But for what was supplied, only its likeliest places and some random ones were calculated, so a lower one may have been missed.", "A guest that takes a host atom's site, and leaves that atom between the others, can count as this defect too, but the search often misses such forms. The values aren't compared with those of the two as separate defects, which may cost less.", "At a charge of +2 it has in effect taken one N's site in the first supercell, so the atom without a site is the host's.", "Only the nearest neighbours are listed, so longer bonds may be left out.", "Every value leaves out spin–orbit coupling, which in r²SCAN hardly changes the host's gap.", "The host was relaxed with its symmetry kept. On a coarser k-mesh that both codes took, VASP's gap with the supercell's PAW files differs from our DFT code's in HSE06 by +0.001 eV (+0.0%), and in DD-RSH-CAM by +0.026 eV (+0.4%).", "DD-RSH-CAM's share of exact exchange comes from the electronic permittivity in r²SCAN, and wasn't made self-consistent. Fitted to the screening in the random-phase approximation on r²SCAN's bands, its inverse range is 1.31 Å⁻¹.", "The search can still miss a lower structure. In 91 settled defects of a random sample, twelve further random starting structures at each charge that they held lowered the least energy at some Fermi level by over 0.1 eV in 11, in r²SCAN's first supercell. The median of those falls was 0.4 eV (17% of the gap), and the largest 1.9 eV. Counting unstable charges too, 27 of 424 states fell by over 0.1 eV. This record's values include no such further random structures.", "At a charge of 0 and −1, the stage with random starts replaced the search's earlier state, for a gain of under 0.5 eV. That earlier state didn't go on to any larger supercell or hybrid, where it could be the lower. ", "To scale any error here, 0.1 eV is 1.7% of this crystal's gap in HSE06. The tests and other runs of ours that the methods' notes cite mostly used earlier builds of the programs."], "on r²SCAN": ["Aligned by the mean electrostatic potential, HSE06's valence-band top lies 0.61 eV below r²SCAN's, and its conduction-band bottom 0.23 eV above r²SCAN's, whose gap is 4.94 eV with the supercell's settings. Unless it is said below, a deep level stays put while those edges move, so its depth changes by that edge's shift.", "With r²SCAN, VASP also relaxed the states that are stable or nearly so in a larger supercell, of 168 atoms whose images lie 13.9 Å apart, and corrected them likewise. That changed their energies by +0.01 eV at +2, +0.01 eV at +1, +0.01 eV at 0, +0.02 eV at −1 and +0.09 eV at −2. The results include those changes, while the structures and the relaxation that follows a capture are the first cell's. Any other charge takes the change of the nearest one that was repeated. Counting from the valence-band top, the first cell alone gave (+2/0) at 0.50 eV; (0/−2) at 2.79 eV.", "The level (+2/0) takes more than one electron at once, but there the charge +1 lies 0.01 eV higher, so near that a negative U isn't shown. The level (0/−2) takes more than one electron at once, but there the charge −1 lies 0.03 eV higher, so near that a negative U isn't shown.", "At a charge of −2, it has 2 Si at 1.68 to 1.73 Å, and one N atom has moved 1.0 Å away from it. At a charge of 0, it has 1 N at 1.49 Å and 1 Si at 1.65 Å, and one N atom has moved 1.2 Å away from it. At a charge of +2, it has 3 Si at 1.79 Å, and one N atom has moved 2.7 Å away from it, and two N have formed a bond of 1.26 Å.", "By these energies the crystal can't form from N₂ at 1000 K and 1 bar (−1.03 eV for N), so, of the growths that its competing phases allow, the one that needs the least of that gas is taken, whether or not it is the best. These energies put the crystal 82 meV per atom above its competing phases of other formulas, so it is taken as level with them, which narrows the chemical potentials' range or fixes them. From its element at 0 K, whatever else that would form, it costs 3.17 eV less.", "At a charge of 0 the defect can capture an electron from the conduction-band bottom, which frees 2.91 eV. Its luminescence isn't settled, since with the atoms held the charge of −1 didn't stay on the defect, so these numbers are only for information. The atoms then rearrange, by 12.0 amu^½ Å in mass-weighted distance, and give 3.09 eV to phonons, which is more than that, so it gives off no light. Of that relaxation, 0.12 eV is the correction for the cell's size, mostly for the ions' polarisation beyond it. The motion and its forces are only those within the cell. An atom moves by 1.5 Å or more, even to the nearest copy of the final structure. Any error in HSE06's gap passes into these energies. So this capture's relaxation probably includes a step from one well to another, which one pair of parabolas doesn't describe, and no phonon energy, Huang–Rhys factor, barrier or width is given. This capture is at the level (0/−1), 2.86 eV above the valence-band top and 2.91 eV below the conduction-band bottom. That isn't among the levels above, since the state at a charge of −1 misses being stable by 0.03 eV where it comes nearest. In that state, with one unpaired electron and 93% of the atoms' spin on one O and two N, it has 1 C at 1.27 Å.", "With the Fermi level less than 1.11 eV below the conduction-band bottom its energy is below zero, so it would form until it had pushed the Fermi level back. No growth is in equilibrium with so unstable a crystal. ", "The level (+2/0) lies inside r²SCAN's own valence band, and would leave the gap if it moved with that edge to HSE06's. HSE06 often makes so wide a gap too narrow, by a few tenths of an eV or, in the widest, by over 2 eV, so levels may lie further from one edge or both than is given, and one just inside the true gap may be missed. The edges' error also passes into the formation energies of charged states, and of those with a shallow or localised carrier.", "The chemical potentials rest on energies at 0 K in r²SCAN, by our DFT code, of the elements, the host and any competing phases, each relaxed within its symmetry and searched for lower magnetic states in small cells. Those phases were picked from lists of known and predicted crystals by earlier calculations and learned potentials' estimates, so one may have been missed. Unmeasured cells that seem to be only the host with a little of the guest weren't counted."], "on HSE06": ["Our DFT code then relaxed the perfect cell and seven of the defect's structures in HSE06, on the same lattice. The perfect cell's atoms moved by up to 0.01 Å, which gained 0.07 eV, and the defect's structures were given the same moves beforehand. The valence-band top and the gap of 5.78 eV are HSE06's by our DFT code for the crystal's own cell, whose atoms were relaxed likewise, but on a k-mesh and with its symmetry kept. That widened the gap by 0.01 eV.", "At each structure's end our DFT code searched for a lower electronic state, with the net spin free. The atoms were held in that search, so it can miss a state that is lower only once they have moved. For the states that count it found none more than 0.03 eV lower.", "Last, this hybrid relaxed the defect straight from each supplied structure. At +2 and +1 that gave the state that counts, whose gain on relaxing is from there.", "With r²SCAN, VASP also relaxed the states that are stable or nearly so in a larger supercell, of 168 atoms whose images lie 13.9 Å apart, and corrected them likewise. That changed their energies by +0.01 eV at +2, +0.01 eV at +1, +0.01 eV at 0, +0.02 eV at −1 and +0.09 eV at −2. HSE06 wasn't run in that cell, and its energies at those charges are given the same changes. Any other charge takes the change of the nearest one that was repeated.", "As the Fermi level rises through the gap, the defect's charge goes from +2 to 0, then −2. (+2/0) lies 0.46 eV above the valence-band top and 5.32 eV below the conduction-band bottom. It takes more than one electron at once, but there the charge +1 lies 0.04 eV higher, so near that a negative U isn't shown. (0/−2) lies 2.87 eV above the valence-band top and 2.91 eV below the conduction-band bottom. It takes more than one electron at once (negative U), and there the charge −1 lies 0.12 eV higher.", "Counting from the valence-band top, the study from r²SCAN's energies, in HSE06's gap of 5.77 eV on r²SCAN's structure, has (+2/0) at 0.50 eV; (0/−2) at 2.84 eV.", "At a charge of −2, it has 2 Si at 1.68 to 1.72 Å, and one N atom has moved 1.0 Å away from it. At a charge of 0, it has 1 N at 1.46 Å and 1 Si at 1.64 Å, and one N atom has moved 1.1 Å away from it. At a charge of +2, it has 3 Si at 1.79 Å, and one N atom has moved 2.6 Å away from it, and two N have formed a bond of 1.23 Å.", "The defect's own relaxation in HSE06 gained 0.08 eV at +2, 0.04 eV at +1, 0.04 eV at 0, 0.06 eV at −1 and 0.02 eV at −2.", "The following capture's numbers are only for information, and aren't settled, since one of its two states isn't counted as stable. At a charge of −1 the defect can capture a hole from the valence-band top, which frees 2.99 eV. The atoms then rearrange, by 11.7 amu^½ Å in mass-weighted distance, and give 2.55 eV to phonons, so the emission peaks at 0.44 eV. Of that relaxation, 0.24 eV is the correction for the cell's size, mostly for the ions' polarisation beyond it. The motion and its forces are only those within the cell. An atom moves by 1.5 Å or more, even to the nearest copy of the final structure. Any error in HSE06's gap passes into these energies. So this capture's relaxation probably includes a step from one well to another, which one pair of parabolas doesn't describe, and no phonon energy, Huang–Rhys factor, barrier or width is given. This capture is at the level (0/−1), 2.99 eV above the valence-band top and 2.80 eV below the conduction-band bottom. That isn't among the levels above, since the state at a charge of −1 misses being stable by 0.12 eV where it comes nearest. In that state, with one unpaired electron and 82% of the atoms' spin on one N and one O, it has 1 C at 1.26 Å.", "HSE06 often makes so wide a gap too narrow, by a few tenths of an eV or, in the widest, by over 2 eV, so levels may lie further from one edge or both than is given, and one just inside the true gap may be missed."], "on DD-RSH-CAM": ["Our DFT code then relaxed the perfect cell and seven of the defect's structures in DD-RSH-CAM, on the same lattice. The perfect cell's atoms moved by up to 0.05 Å, which gained 0.36 eV, and the defect's structures were given the same moves beforehand. The valence-band top and the gap of 7.46 eV are DD-RSH-CAM's by our DFT code for the crystal's own cell, whose atoms were relaxed likewise, but on a k-mesh and with its symmetry kept. That widened the gap by 0.04 eV. DD-RSH-CAM's share of exact exchange falls from 100% at short range to 30% at long range, which is the inverse of the crystal's electronic permittivity, and is half way between at 0.4 Å.", "At each structure's end our DFT code searched for a lower electronic state, with the net spin free. The atoms were held in that search, so it can miss a state that is lower only once they have moved. For the states that count it found none more than 0.03 eV lower.", "Last, this hybrid relaxed the defect straight from each supplied structure. At +2 and +1 that gave the state that counts, whose gain on relaxing is from there.", "With r²SCAN, VASP also relaxed the states that are stable or nearly so in a larger supercell, of 168 atoms whose images lie 13.9 Å apart, and corrected them likewise. That changed their energies by +0.01 eV at +2, +0.01 eV at +1, +0.01 eV at 0, +0.02 eV at −1 and +0.09 eV at −2. DD-RSH-CAM wasn't run in that cell, and its energies at those charges are given the same changes. Any other charge takes the change of the nearest one that was repeated.", "As the Fermi level rises through the gap, the defect's charge goes from +2 to 0, then −2. (+2/0) lies 1.30 eV above the valence-band top and 6.16 eV below the conduction-band bottom. It takes more than one electron at once, but there the charge +1 lies 0.05 eV higher, so near that a negative U isn't shown. (0/−2) lies 3.93 eV above the valence-band top and 3.52 eV below the conduction-band bottom. It takes more than one electron at once (negative U), and there the charge −1 lies 0.19 eV higher.", "Counting from the valence-band top, the study from r²SCAN's energies, in HSE06's gap of 5.8 eV, has (+2/0) at 0.50 eV; (0/−2) at 2.84 eV. That puts (+2/0) 5.27 eV and (0/−2) 2.94 eV below HSE06's conduction-band bottom.", "At a charge of −2, it has 2 Si at 1.66 to 1.70 Å, and one N atom has moved 0.9 Å away from it. At a charge of 0, it has 1 N at 1.44 Å and 1 Si at 1.62 Å, and one N atom has moved 1.0 Å away from it. At a charge of +2, it has 3 Si at 1.76 to 1.80 Å, and one N atom has moved 2.5 Å away from it, and two N have formed a bond of 1.22 Å.", "The defect's own relaxation in DD-RSH-CAM gained 0.45 eV at +2, 0.27 eV at +1, 0.20 eV at 0, 0.21 eV at −1 and 0.14 eV at −2.", "The following capture's numbers are only for information, and aren't settled, since one of its two states isn't counted as stable. At a charge of −2 the defect can capture a hole from the valence-band top, which frees 3.75 eV. The atoms then rearrange, by 11.0 amu^½ Å in mass-weighted distance, and give 1.83 eV to phonons, so the emission peaks at 1.92 eV. Of that relaxation, 0.19 eV is the correction for the cell's size, mostly for the ions' polarisation beyond it. The motion and its forces are only those within the cell. An atom moves by 1.5 Å or more, even to the nearest copy of the final structure. Any error in DD-RSH-CAM's gap passes into these energies. So this capture's relaxation probably includes a step from one well to another, which one pair of parabolas doesn't describe, and no phonon energy, Huang–Rhys factor, barrier or width is given. This capture is at the level (−1/−2), 3.75 eV above the valence-band top and 3.71 eV below the conduction-band bottom. That isn't among the levels above, since the state at a charge of −1 misses being stable by 0.19 eV where it comes nearest. In that state, with one unpaired electron and 87% of the atoms' spin on one N and one O, it has 1 C at 1.24 Å."]}, "run_times": ["HSE06 single point, with a search for lower states, in our DFT code, 2 runs (84 to 85 atoms): 232 to 302 s each on 8 vCPUs (Intel Xeon).", "HSE06 relaxation, with a search for lower states, in our DFT code, 7 runs (84 to 85 atoms): 288 to 1,304 s each on 8 vCPUs (AMD EPYC).", "HSE06 band edges of the host in our DFT code, 2 runs (14 atoms): 19 to 24 s each on 16 vCPUs (AMD EPYC, Intel Xeon).", "HSE06 relaxation of the host's own cell in our DFT code (14 atoms): 46 s on 8 vCPUs (Intel Xeon).", "DD-RSH-CAM single point, with a search for lower states, in our DFT code, 2 runs (84 to 85 atoms): 333 to 909 s each on 8 vCPUs (AMD EPYC).", "DD-RSH-CAM relaxation, with a search for lower states, in our DFT code, 6 runs (84 to 85 atoms): 469 to 2,371 s each on 8 vCPUs (AMD EPYC, Intel Xeon).", "DD-RSH-CAM band edges of the host in our DFT code, 2 runs (14 atoms): 31 to 50 s each on 16 vCPUs (AMD EPYC, Intel Xeon).", "DD-RSH-CAM relaxation of the host's own cell in our DFT code (14 atoms): 86 s on 8 vCPUs (AMD EPYC).", "HSE06 relaxation, with a search for lower states, in our DFT code, 2 runs (85 atoms): 21 to 23 s each on one H100.", "DD-RSH-CAM relaxation, with a search for lower states, in our DFT code, 2 runs (85 atoms): 42 to 44 s each on one H100.", "HSE06 single point of a reference in our DFT code (2 atoms): 10 s on 8 vCPUs (AMD EPYC).", "r²SCAN single point, with a search for lower states, in our DFT code, 4 runs (84 to 85 atoms): 73 to 213 s each on 8 vCPUs (AMD EPYC 9755, Intel Xeon).", "r²SCAN single point of a reference in our DFT code (2 atoms): 9 s on 8 vCPUs (AMD EPYC).", "G₀W₀ of the host in our DFT code (14 atoms): 33 s on 16 vCPUs (Intel Xeon).", "G₀W₀ of a doped supercell in our DFT code, 2 runs (85 atoms): 84 to 85 s each on 16 vCPUs (Intel Xeon)."]}